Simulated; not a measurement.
{"formula": "Sb2S3", "space_group": "Pnma", "property": "the elastic constants, and the bulk, shear and Young's moduli", "method": {"name": "small strains, starting from the crystal as relaxed in vdW-DF3-opt2", "program": "VASP 6.6.1", "run_in": "vdW-DF3-opt2", "as_run": ["VASP strained the relaxed crystal, in vdW-DF3-opt2."], "by_quantity": ["bulk modulus: vdW-DF3-opt2, Hill's mean"], "in_general": "The cell is strained slightly along each independent direction, its atoms are relaxed, and the elastic constants are read from the stresses, in the ground state's own method and magnetic order. The moduli are Hill's means for a dense polycrystal at 0 K. They say how a perfect crystal gives at first, and nothing of when it yields or breaks. Our DFT code, VASP or ABINIT gives the forces and stresses, and our own scripts fit the constants to them. Outside our DFT code they also relax the atoms, and they correct VASP's stress for its cutoff.", "caveats": ["The moduli of chains, molecules or separate atoms can depend strongly on how dispersion forces are treated. In our tests on seven such crystals, rVV10 multiplied r²SCAN's bulk modulus by 1.0 to 2.1, most in a noble gas and least in those with hydrogen bonds."]}, "notes": ["VASP strained the relaxed crystal, in vdW-DF3-opt2.", "The moduli of chains, molecules or separate atoms can depend strongly on how dispersion forces are treated. In our tests on seven such crystals, rVV10 multiplied r²SCAN's bulk modulus by 1.0 to 2.1, most in a noble gas and least in those with hydrogen bonds."], "structure": {"cell": {"a": 11.319, "b": 3.868, "c": 11.061}, "sites": [["Sb", "4c", 0.0231, 0.25, 0.1732], ["Sb", "4c", 0.3477, 0.25, 0.9649], ["S", "4c", 0.0502, 0.25, 0.626], ["S", "4c", 0.2096, 0.25, 0.3067], ["S", "4c", 0.3753, 0.25, 0.559]], "relaxed_in": "vdW-DF3-opt2", "starting_structure": "a measured one from the Crystallography Open Database"}, "values": {"bulk_modulus_in_GPa": 32, "shear_modulus_in_GPa": 18, "Young's_modulus_in_GPa": 45}, "notes_on_the_results": {"notes": ["Elastic constants in GPa (atoms relaxed under strains of about 1%, x along a and y in the plane of a and b): C₁₁ = 38.5, C₁₂ = 18.8, C₁₃ = 15.9, C₂₂ = 93.1, C₂₃ = 27.9, C₃₃ = 56.0, C₄₄ = 31.6, C₅₅ = 16.1, C₆₆ = 8.5.", "A polycrystal, by Hill's mean: bulk modulus 32.1 GPa, shear modulus 17.6 GPa, Young's modulus 44.6 GPa, Poisson's ratio 0.27."]}, "run_times": {"this_calculation": ["The learned potential PET-OMat, finite-difference Hessian to precondition DFT's relaxation, 7 runs (20 atoms): 10 to 13 s each on 4 vCPUs, summing to 80 s.", "VASP, vdW-DF3-opt2 relaxation in a fixed cell for the elastic constants, 7 runs (20 atoms, 40 k-points): from 3.3 min (2 steps) to 9.3 min (5 steps) on 32 vCPUs, summing to 45 min.", "Together these used 24 vCPU-hours."]}}